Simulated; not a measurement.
{"formula": "Zn2TiO4", "space_group": "P4_322", "property": "point defect", "of": {"defect": "N on O's site", "site": ["O", "8d", 0.0244, 0.2646, 0.2503]}, "method": {"name": "r²SCAN supercell at one k-point, searched from several starting structures in PBEsol, relaxed in VASP, given its energies by single points in our DFT code, corrected for its size, and set against HSE06's band edges", "program": "VASP 6.6.1 for the supercells' structures, with our DFT code for their energies, our DFT code for the band edges and the permittivity, our DFT code for the search for higher spins, and pydefect 0.10.1 for the correction", "known_error": "Twenty-four acceptors' levels were 0.26 eV from measured ones on average, and mostly too deep; formation energies were 0.5 eV off for Schottky and Frenkel pairs, nearly all in halides, and a like calculation of neutral oxygen vacancies was 0.8 eV off. All those tests but the oxygen vacancies' had VASP's energies for the supercells, and not our DFT code's. For those energies the cells weren't relaxed again in our DFT code, which would usually change the energies only slightly. A capture's relaxation and emission peak are more sensitive to that."}, "notes": ["The remaining notes are on the crystal's structure and ground state.", "The gap in r²SCAN is typically 20 to 30% too narrow, by our tests."], "caution": "Some of these results are doubtful; see the notes after them.", "structure": {"cell": {"a": 5.999, "c": 8.38}, "sites": [["Zn", "4a", 0, 0.2432, 0], ["Zn", "4c", 0.2534, 0.2534, 0.625], ["Ti", "4b", 0.5, 0.2376, 0], ["O", "8d", 0.0244, 0.2646, 0.2503], ["O", "8d", 0.265, 0.4844, 0.0168]], "relaxed_in": "r²SCAN", "starting_structure": "a measured one from the Crystallography Open Database"}, "values": {"host_band_gap_eV": 4.16, "stable_charges": null, "transition_levels": [{"charges": "+3/+1", "above_valence_band_eV": null, "below_conduction_band_eV": null}, {"charges": "+1/0", "above_valence_band_eV": null, "below_conduction_band_eV": null}, {"charges": "0/-1", "above_valence_band_eV": 1.57, "below_conduction_band_eV": 2.59}], "formation_energy_with_fermi_level_at_valence_band_top_eV": {"+3": null, "+2": null, "+1": null, "0": 2.68, "-1": 4.25}, "formation_energy_with_fermi_level_in_mid_gap_eV": 2.17, "growth_for_these_energies": {"favours_the_defect": "most", "chemical_potentials_from_elements_at_0_K_eV": {"N": -1.03, "O": -3.27}, "in_equilibrium_with": ["the phases into which the crystal would decompose, in its place", "N₂ gas at 1000 K and 1 bar", "elemental Zn", "solid ZnO from the Materials Project"]}, "unpaired_electrons": {"+3": null, "+1": null, "0": 1, "-1": 0}, "capture_of_a_carrier": {"charge_before": 0, "captures": "electron", "zero_phonon_line_eV": 2.59, "relaxation_energy_eV": 0.94, "mean_phonon_energy_meV": 61, "huang_rhys_factor": 15.5, "classical_barrier_to_nonradiative_capture_eV": 0.73, "emission_peak_if_radiative_eV": 1.65, "emission_width_at_300_K_eV": 0.62}}, "ground_state": {"method": "r²SCAN", "program": "our DFT code", "energy_above_hull_meV_per_atom": 13, "magnetic_order": "none"}, "notes_on_the_results": {"notes": ["Charges from +3 to −1 were calculated, in a supercell of 112 atoms whose images lie 11.9 Å apart. There, at one mean-value k-point, away from Γ, VASP relaxed 19 defect structures with PBEsol, and then, with r²SCAN, the best at each charge that the defect held. A relaxation stops, often at its first step in the second functional, once it is predicted to gain under 4 meV more in the first or 8 meV in the second, and that gain is counted. One that runs out of steps may have up to 50 meV left. The size correction (after Kumagai and Oba) uses a static permittivity of 20 to 27 by axis. Of two sites it is on the one that is lowest at a charge of −1, by 0.02 eV in PBEsol. Its other charges were started only there, and on another site its levels may differ.", "Aligned by the mean electrostatic potential, HSE06's valence-band top lies 0.85 eV below r²SCAN's, and its conduction-band bottom 0.54 eV above r²SCAN's, whose gap is 2.76 eV with the supercell's settings. Unless it is said below, a deep level stays put while those edges move, so its depth changes by that edge's shift.", "The formation energies and levels are from single points in our DFT code with r²SCAN, at the same k-point, on the structures that VASP relaxed: the perfect cell's and the defect's at charges of +3, +2, +1, 0 and −1, and also as the trapped hole distorts it. The elements' energies are our DFT code's too, as the chemical potentials are. The structures, the spins, the orbitals that decide which states count and the relaxation that follows a capture are VASP's. So are r²SCAN's own gap and band edges above, and the energy by which the perfect crystal traps a carrier, which therefore compares only roughly with the energies here.", "At a charge of −1, it has 1 Ti at 1.82 Å and 3 Zn at 1.92 to 2.02 Å, where O had 1 Ti at 1.91 Å and 3 Zn at 1.97 to 2.11 Å. At a charge of 0, with one unpaired electron and 53% of the atoms' spin on one N, it has 3 Zn at 1.94 to 2.09 Å and 1 Ti at 1.98 Å, where O had 1 Ti at 1.91 Å and 3 Zn at 1.97 to 2.11 Å. At a charge of +1, with two unpaired electrons and 58% of the atoms' spin on one N, it has 3 Zn at 1.95 to 2.15 Å and 1 Ti at 2.16 Å, where O had 1 Ti at 1.91 Å and 3 Zn at 1.97 to 2.11 Å. At a charge of +3, with two unpaired electrons and 75% of the atoms' spin on one N and one O, it has 1 O at 1.28 Å and 1 Zn at 1.99 Å, where O had 1 Ti at 1.91 Å and 3 Zn at 1.97 to 2.11 Å (of which 2 Zn are now 3.21 to 4.05 Å away and 1 Ti is now 2.14 Å away), and lies 1.9 Å off the site, and one Zn atom has moved 0.8 Å away from the defect's site.", "These energies put the crystal 13 meV per atom above its competing phases of other formulas, which is within the functional's error, so it is taken as level with them, which narrows the chemical potentials' range or fixes them.", "Where a closed shell's last filled and first empty orbitals lay close in energy and were at least partly localised, our DFT code relaxed it in r²SCAN both without spin and as a triplet. For the charge of +3, where they lay 0.90 eV apart, the triplet was then relaxed in VASP too, and there it lies 0.18 eV lower than the closed shell, and so takes its place. No state with opposed spins and no net moment was sought.", "At a charge of 0 the defect can capture an electron from the conduction-band bottom, which frees 2.59 eV. The atoms then move, by 1.8 amu^½ Å in mass-weighted distance, and give 0.94 eV to phonons, so the emission peaks at 1.65 eV. Of that relaxation, 0.30 eV is the correction for the cell's size, mostly for the ions' polarisation beyond it. The motion and its forces are only those within the cell. By the forces that set off that motion, the phonons' mean energy is 61 meV, and so the Huang–Rhys factor is 15. That makes the band 0.56 eV wide at half its height in the cold, and 0.62 eV at 300 K. The two states' parabolas cross 0.73 eV up, which is the classical barrier to capture without light. Any error in HSE06's gap passes into these energies. Stiff modes rule the phonons' mean energy, so the Huang–Rhys factor is a lower bound. The electron is taken from its band's edge, though by this method it first traps itself in this crystal, by 0.32 eV, which would lower the zero-phonon line by as much. In our tests in GaN, this method's emission peaks were 0.15 to 0.9 eV too low.", "This method gives each carrier all of its band edge's move from r²SCAN to HSE06, or none of it, though a carrier may really take a part. Carriers that several atoms near the defect share are given none, which may leave the calculated state too low at a charge of +3, +1 and 0. So the energy at a charge of +1 turns on that, and isn't settled. That leaves the list of stable charges and the levels (+3/+1) and (+1/0) unsettled.", "N₂ and O₂ are taken as no richer than at 1000 K and 1 bar, and all else is at 0 K. With the Fermi level near enough to the valence-band top its energy is below zero, so it would form until it had pushed the Fermi level back.", "No charge more positive than +3 was calculated, though it may reach one, so a level may be missing, and the formation energy too high. Each charge's spin was chosen at a k-point that splits degenerate levels, and in PBEsol unless another came close there or a triplet was run as above, so a higher one may be the true one. Only the nearest neighbours are listed, so longer bonds may be left out. In such a compound of Ti, HSE06's gap may be too wide as well as too narrow, and the levels' depths err with it. The edges' error also passes into the formation energies of charged states, and of those with a shallow or localised carrier.", "With two or more holes, this defect may have a lower structure than the search found, since the atoms around it can then bond or move in more ways than were tried. So the values that this is likeliest to change aren't given, and the others are for the structures that were found."]}, "run_times": {"this_property": ["Our DFT code, r²SCAN single point, 8 runs: from 11 s (28 atoms, 36 k-points) to 2.0 min (112 atoms, 1 k-point) on 4 vCPUs, summing to 8.8 min.", "Our DFT code, HSE06 single point with band energies (28 atoms, 32 k-points, bands at 3 k-points): 2.1 min on 16 vCPUs (AMD EPYC).", "Our DFT code, r²SCAN single point with band energies, 2 runs (28 atoms, 64 k-points): 30 s (bands at 4 k-points) and 40 s (bands at 14 k-points) on 4 vCPUs.", "Our DFT code, r²SCAN DFPT Γ-point phonons, permittivity and Born charges with their ground state (28 atoms, 64 k-points, further k-points of its own for the field's response): 11 min on 4 vCPUs (Intel Xeon Platinum 8259CL).", "pydefect, finite-size charge corrections, 31 runs: 2 to 4 s each on 4 vCPUs, summing to 73 s.", "Our DFT code, r²SCAN relaxation of a supercell's atoms, to compare its spins, 2 runs (112 atoms, 1 k-point): 3.1 min (2 steps) and 6.8 min (spin-polarised, 5 steps) on 4 vCPUs (Intel Xeon).", "Its runs, timed or not, include those on the perfect crystal, and any on an element, but not those behind its hull of competing phases."]}}